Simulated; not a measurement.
{"material": "amorphous B₄₆Al₂₈Si₂₆ oxynitride with 50% N", "nominal_atomic_percent": {"Al": 12.15, "B": 19.97, "N": 28.3, "O": 28.3, "Si": 11.28}, "how_its_cells_were_made": "The learned potential PET-MAD-S 1.6 cooled 6 melts of about 99 atoms (starting temperature 3900 to 4300 K) at 110 to 120 K/ps, with its pressure corrected to DFT's, to 45% of their starting temperature, and then to 300 K in a few ps. VASP, in r²SCAN+rVV10 without spin, then relaxed each glass's atoms and volume at 0 K. Springs kept the hot anions from pairing. So fast a quench leaves more disorder than a real glass has, and the composition may really crystallise or unmix.", "caution": "Some of these results are doubtful; see the notes after them.", "cell": "Number 4 of 6. One cell's values scatter about the glass's.", "atoms_in_the_cell": {"Al": 12, "B": 20, "N": 28, "O": 28, "Si": 11}, "structure": {"method": "A learned potential's quench, last relaxed in r²SCAN+rVV10 by our DFT code.", "cubic_cell_side_angstrom": 10.295, "positions_angstrom": {"Al": [[2.51, 5.37, 7.18], [7.35, 7.4, 1.64], [2.22, 8.92, 4.29], [4.7, 5.62, 1.41], [7.52, 0.17, 7.25], [1.8, 7.56, 2.0], [4.28, 3.07, 1.78], [10.06, 5.38, 2.66], [0.89, 9.41, 9.22], [3.64, 1.6, 4.96], [2.87, 5.46, 3.96], [9.26, 1.19, 3.1]], "B": [[8.71, 8.17, 8.13], [7.58, 9.3, 3.51], [6.12, 7.2, 3.62], [2.36, 0.57, 7.16], [1.21, 3.37, 8.33], [8.84, 5.08, 0.19], [3.07, 4.21, 9.62], [9.72, 3.04, 1.5], [4.19, 7.11, 5.53], [0.38, 3.39, 6.63], [1.26, 9.75, 1.16], [5.87, 9.75, 1.04], [7.14, 5.73, 10.02], [0.49, 7.05, 7.95], [7.25, 3.46, 6.93], [9.02, 2.14, 8.19], [9.02, 4.38, 5.14], [5.15, 4.08, 4.01], [9.46, 1.02, 0.09], [6.43, 2.19, 3.94]], "N": [[1.88, 8.66, 0.34], [10.13, 3.48, 5.32], [3.74, 5.68, 5.71], [6.09, 9.43, 6.53], [4.12, 7.87, 9.01], [1.85, 7.04, 7.62], [2.35, 9.81, 8.13], [8.09, 7.15, 7.31], [5.24, 7.6, 4.65], [3.61, 5.04, 8.61], [8.15, 6.25, 0.62], [0.29, 0.18, 0.36], [10.05, 8.2, 8.48], [1.68, 3.79, 7.05], [1.9, 9.64, 2.52], [7.54, 2.04, 3.25], [5.75, 5.93, 10.17], [10.1, 2.99, 7.95], [0.13, 2.55, 2.61], [5.6, 6.51, 7.32], [8.76, 1.94, 0.98], [5.21, 2.6, 4.37], [4.45, 9.42, 1.25], [3.86, 10.08, 4.2], [8.02, 4.86, 9.17], [9.68, 4.38, 1.08], [4.23, 4.53, 3.01], [8.11, 4.48, 6.38]], "O": [[3.48, 1.1, 6.61], [3.63, 8.22, 6.18], [2.52, 7.23, 3.7], [1.09, 0.98, 6.75], [1.9, 3.43, 9.5], [7.75, 2.15, 7.39], [6.79, 8.79, 0.87], [8.96, 10.16, 6.39], [7.57, 9.05, 8.42], [5.89, 3.71, 7.02], [8.97, 1.06, 9.03], [7.4, 7.86, 3.44], [3.58, 1.55, 2.06], [6.02, 3.22, 1.36], [5.98, 4.92, 4.73], [3.65, 4.19, 0.59], [5.92, 6.54, 2.45], [6.47, 9.94, 4.0], [1.32, 4.73, 3.51], [8.9, 5.12, 4.01], [0.24, 6.95, 2.19], [10.29, 0.98, 4.47], [8.65, 9.81, 2.96], [3.39, 6.87, 1.21], [0.96, 9.04, 5.42], [6.26, 0.76, 1.05], [10.17, 5.82, 7.76], [2.36, 2.57, 4.41]], "Si": [[5.29, 9.33, 4.99], [4.77, 6.25, 8.85], [0.13, 0.09, 5.77], [7.12, 2.05, 1.53], [3.57, 8.29, 0.28], [5.42, 5.13, 6.27], [8.57, 5.53, 7.67], [0.92, 3.11, 3.98], [6.61, 7.97, 7.3], [2.97, 8.3, 7.75], [3.52, 0.01, 2.43]]}}, "density": {"method": "The volume that VASP's r²SCAN+rVV10 gave after the learned potential's quench.", "known_error": "It was 4% from the measured density (root mean square) in 45 oxide glasses and dense films.", "g_per_cm3": 2.57}, "thermal_conductivity": {"method": "Calculated by the harmonic theory of Allen and Feldman, in r²SCAN+rVV10 without spin, by our plane-wave PAW DFT code. That relaxed the cell's atoms again at its volume, to 0.003 eV/Å, and found its force constants by perturbation theory, at 500 eV and Γ. They were interpolated to 4×4×4 wavevectors, with the long-ranged forces of the Born charges. A mode's diffusivity sums its couplings to the others by the heat flux, and we gave that sum's delta function a Gaussian's standard deviation of 1.9 meV, which is four spacings of the lower half of the modes. The modes have Bose–Einstein statistics, and the structure is frozen at every temperature. Anharmonicity, the long free paths of sound waves, any electrons' heat and a film's interfaces are left out.", "known_error": "It usually reads low, and it failed its check on films. For about 55 bulk oxide glasses at room temperature, it gave a median 0.8 of the measured value, and 0.65 to 1.1 for eight in ten. About a quarter of those were measured as diffusivities, which we multiplied by our own heat capacities. For 19 oxide and nitride films the median was 0.8 too, but that range was 0.5 to 1.6, and it predicted the changes between one laboratory's films no better than assuming none. In–Zn and In–Ga–Zn oxides read 0.45 to 0.75, and no oxide of Hf or Zr could be checked. Other temperatures are nearly unchecked, and the cold values can be much lower still, as Si₃N₄'s was at 100 K.", "at_300_k_w_per_m_k": 0.973, "along_x_y_and_z_at_300_k_w_per_m_k": [0.972, 0.992, 0.957], "by_temperature_w_per_m_k": {"100 K": 0.39, "150 K": 0.599, "200 K": 0.759, "250 K": 0.881, "300 K": 0.973, "400 K": 1.1, "500 K": 1.18, "600 K": 1.23}}, "dielectric_response": {"method": "Perturbation theory in r²SCAN+rVV10 by our DFT code, on a shifted 2×2×2 mesh, with the ions' part from the harmonic modes at Γ. One soft mode can dominate that part in a cell.", "known_error": "These weren't themselves checked against measurements. In 356 oxide cells both constants were a median 2% above those of a method in VASP, whose static constant erred by about 25% against measured oxides. That one was 1.6 to 1.8 times too high for five of nine films with much La or Zr, and only 0.4 to 0.6 of the four highest measured constants, those of Nb₂O₅, SrTa₂O₆, LaLuO₃ and a bismuth borate.", "electronic_dielectric_constant": 3.14, "static_dielectric_constant": 7.18, "mean_born_charges_e": {"Al": 2.81, "B": 2.11, "N": -2.14, "O": -1.82, "Si": 3.2}}, "notes_on_the_results": {"caution": ["In this cell, as last relaxed in r²SCAN+rVV10 by our DFT code, boron has only two neighbours within 2 Å at 1 of 20 sites. The learned potential's fast quench often leaves such atoms, which a real glass needn't have. In r²SCAN+rVV10, cells with them typically have a harmonic mode at 1,800 to 2,100 cm⁻¹, which cells without them lack."]}, "run_times": ["r²SCAN+rVV10 relaxation, perturbation theory with a field and Allen–Feldman sums in our DFT code (99 atoms): 339 s on 16 vCPUs (AMD EPYC)."]}